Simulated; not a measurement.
{"formula": "Ca4AuIn", "space_group": "C2/c", "property": "orbital make-up of the electronic states", "method": {"name": "r²SCAN, with Löwdin's projections of the states", "program": "our DFT code", "known_error": "In our tests on 61 crystals, our DFT code and VASP agreed within 0.05 eV on a centre and 1 point on a share nine times in ten, but another choice of orbitals often changes a share by 10 to 60% of itself, and typically moves a centre by 0.1 eV, or by 0.3 for an early metal's d and 0.7 for a metal's p."}, "notes": ["Our DFT code projects the states on free atoms' orbitals, made orthogonal by Löwdin's method, and our own script averages over energy, so counts and shares are approximate.", "A shell's centre is the mean energy of the middle 80% of its filled states, over all its element's atoms, and its marks are the means around their 10% and 90% points. Its count includes its share of the bonds, so a formally empty shell has one too.", "Energies are from the Fermi level, and states are counted down to −12 eV, or −17 for In 5s and In 5p. A shell may have gaps between its marks, so its centre is a mean and needn't be a level. Weight in a distant band can pull a mark far out, and the centre too.", "Densities of states are of both spins, and are converged to about 5%, except beside narrow peaks and in dips. Those at the Fermi level are averaged over about 0.1 eV, so beside a steep edge they take in its tail.", "The rest of the states lies in shells that aren't named, such as most elements' outer s, or in no orbital, as between the atoms. Most metals' empty p shells aren't projected on, so their neighbours' counts and shares take in part of that weight.", "The empty d shell of Ca is projected on for the shares, and not for the counts.", "The d shell of Ca is wide enough to take in part of the neighbours' states, so its weight at the Fermi level can be too high.", "These states are calculated without spin–orbit coupling, which would split Au 5d and In 5p."], "values": {"filled_shells": {"Au 5d": {"electrons_per_atom": 9.8, "centre_eV": -4.87, "lower_mark_eV": -5.2, "upper_mark_eV": -4.5}, "In 5s": {"electrons_per_atom": 1.7, "centre_eV": -5.26, "lower_mark_eV": -5.9, "upper_mark_eV": -2.7}, "In 5p": {"electrons_per_atom": 3.7, "centre_eV": -1.14, "lower_mark_eV": -2.2, "upper_mark_eV": -0.2}}, "states_at_the_fermi_level_per_eV_per_atom": 0.7, "mean_states_per_eV_per_atom_in_ranges_from_the_fermi_level": {"−1.5 to 0 eV": 0.58, "−0.3 to 0 eV": 0.77, "0 to 0.3 eV": 0.73, "0 to 1.5 eV": 0.86}, "shares_at_the_fermi_level_percent": {"Ca 3d": 47, "In 5p": 22, "Au 5d": 1, "In 5s": 1, "the rest": 29}, "states_at_the_fermi_level_per_eV_per_atom_of_its_element": {"Ca 3d": 0.5, "Au 5d": 0.033, "In 5s": 0.031, "In 5p": 0.93}}, "structure": {"cell": {"a": 9.568, "b": 14.289, "c": 6.729, "beta": 120.88}, "sites": [["Ca", "8f", 0.1191, 0.1761, 0.0817], ["Ca", "8f", 0.2066, 0.4386, 0.2872], ["Au", "4e", 0, 0.0037, 0.25], ["In", "4e", 0, 0.6339, 0.25]], "relaxed_in": "r²SCAN", "starting_structure": "a calculated one from the Alexandria database"}, "ground_state": {"method": "r²SCAN", "program": "our DFT code", "energy_above_hull_meV_per_atom": 77, "magnetic_order": "none"}, "notes_on_the_results": {"notes": ["Within 1.5 eV of the Fermi level the density of states, per eV and atom and averaged over about 0.1 eV, is highest (1.05) at +0.75 eV. Within 1.5 eV of the Fermi level it is lowest (0.44) at the lower end of that range."]}, "run_times": {"this_property": ["Our DFT code, r²SCAN single point with density of states, 2 runs (12 atoms, 6×6×6 k-mesh, 11×11×11 k-mesh for the density of states): 1.8 to 2.2 min each on 16 vCPUs (Intel Xeon).", "Of these, the runs added for the analysis of the shells (methods run: r²SCAN) used 35 vCPU-minutes.", "Of these, the runs added for the analysis of the Fermi level (methods run: r²SCAN) used 29 vCPU-minutes.", "A calculation may also rest on runs that weren't added for it."]}}